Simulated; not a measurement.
{"formula": "Y2PSe", "space_group": "R-3m", "property": "Bader charges", "method": {"name": "r²SCAN, with Bader's analysis of the density", "program": "our DFT code", "known_error": "In our tests on over 100 crystals, our DFT code's and VASP's mean charges of an element differed by 0.01 e in the median, and by about 0.3 e at most, in perchlorates, where our DFT code's match a calculation with all the electrons."}, "notes": ["A Bader charge is not an oxidation state: in a salt it's usually smaller, and in an alloy it also counts how the atoms share the space.", "Our own script averages the atoms' charges, and gives any maximum of the density on a bond between two like atoms of a non-metal or metalloid to those atoms.", "Electrons between the atoms, as in an electride, count as an atom's unless the density has a maximum there."], "structure": {"cell": {"a": 4.024, "c": 20.064}, "sites": [["Y", "6c", 0, 0, 0.2572], ["P", "3a", 0, 0, 0], ["Se", "3b", 0, 0, 0.5]], "relaxed_in": "r²SCAN", "starting_structure": "a calculated one from the Alexandria database"}, "values": {"mean_charges_e": {"Y": 1.79, "P": -2.06, "Se": -1.51}, "mean_basin_volumes_Å3": {"Y": 15.5, "P": 30.6, "Se": 32.2}}, "ground_state": {"method": "r²SCAN", "program": "our DFT code", "energy_above_hull_meV_per_atom": 0, "magnetic_order": "none"}, "run_times": {"this_property": ["Our DFT code, r²SCAN single point with Bader charges (4 atoms, 2,704 k-points): 21 s on 4 vCPUs (AMD EPYC)."]}}